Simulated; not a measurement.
{"what": "Modifying a surface, as before an etch: added F, on bare Mo(211)", "coverage": "8 F atoms in the cell, which is 8.3 per nm², or 1 for each (1×1) cell of the unreconstructed face", "series": "The coverage changes, through 1, 2, 4, 6, 8, 12, 16 and 24 in the cell.", "method": "Plane-wave PAW DFT in our DFT code, with a smooth cutoff centred on 570 eV, a shifted 3×4 mesh, a dipole correction, and Gaussian smearing of 0.2 eV, extrapolated to zero. Slabs and gases were relaxed in r²SCAN+rVV10. RPBE and rev-vdW-DF2 are single points on the r²SCAN+rVV10 structures and lattice, and of those only rev-vdW-DF2 has dispersion. The cell keeps the untreated lattice, so a modified layer can be strained. Energies have no zero-point, thermal or spin–orbit terms, and none is a barrier. Each slab's energy had a search for lower electronic states, spin-polarised ones included. Each gas is the lowest of a few shapes, in each functional's own lowest spin, which needn't be the measured ground state.", "starting_surface": "Mo₆₄, over 96.8 Å². The slab was cut from the bulk crystal, with 8 atomic layers. The lowest 3 are held at the bulk's places.", "search": "Basin hopping with short anneals, on the learned potentials PET-MAD-XS and PET-MAD-S (1.6), which have no spin, tried 12,519 structures, with the added atoms on the surface, in its bonds and beneath it. The lowest structures with other added elements were also tried here, first on a learned potential. The surface's own atoms could move, but none was added or lost. A structure didn't count if a molecule had come off, if two like added atoms had bonded, if one lay among the held atoms, or if it stood over 6 Å above the starting top. DFT calculated 8 of them and relaxed 5, with PET-MAD-S choosing the optimiser's steps. 5 others went uncalculated, for want of time. The lowest in this cell needn't be the real surface's form, nor one that it can reach.", "known_errors": "This kind's check against measurements passed for structures, and missed for energies and levels. In r²SCAN+rVV10, 25 bond lengths of adatoms on metals, Si and Ge were off by a mean 1.3% (0.03 Å), and the commonest site was right in all 30 layers, though for I on Ni(100) the lowest structure was a rebuilt one, and not the measured overlayer. It overbound H, O, Cl and I on metals by a mean 12% of the bond to the free atom (0.41 eV in 14 cases, against a mark of 8%), and by 28% in the four with a halogen. On those 14, rev-vdW-DF2 erred by 12% and RPBE by 5%. They take the lowest calculated coverage, which can be below the measured one. In r²SCAN+rVV10, eight changes of a work function, ionisation energy or electron affinity were off by a mean 38% (0.51 eV, against a mark of 25%), and 11 of 12 measured signs were right. The largest error was 87% (2.6 eV), for O on diamond, where the search found a rebuilt layer that the real surface needn't have. Against nine measured enthalpies of reactions among main-group gases, the bare electronic energies were off by a mean 2% (0.16 eV) in r²SCAN+rVV10, 8% in RPBE, 5% in rev-vdW-DF2 and 2% in HSE06. Against four of tungsten's fluorides, which also lack spin–orbit coupling, r²SCAN+rVV10 overbound by a mean 7% (0.9 eV). Removal energies haven't been checked against measurements, and aren't etch rates. They can jump by several eV between coverages, with how well the hole heals. Of about 1,600 whose remaining atoms another calculation also reached, a fifth were over 10% lower with the rest in its lowest known form. RPBE's removal energies can be far below the others'. In one test each on Si, TiN and HfO₂, relaxing the slabs in RPBE at its own volume raised them by 1, 5 and 19% (up to 0.65 eV), which closed under a fifth of that difference. A second search, twice as hard and from another seed, ended over 0.05 eV a cell above or below the first in 3 of 78 plain overlayers, and in 33 of 76 rebuilt layers. Those 33 differed by a median 3% of the mean reaction energy (0.04 eV), and four by over 10%. On the same structures and one k-point, VASP differed from our DFT code by a mean 0.7% in both 173 reaction energies (0.01 eV) and 100 removal energies (0.03 eV).", "doubts": ["Some of these results are doubtful; see the notes after them."], "lowest_structure_in_r²SCAN+rVV10": "The added atoms lie on the surface, and break none of its back bonds.", "reaction_energies_eV (negative is downhill)": [{"reaction": "1/2 F₂(g) → F(surface)", "mean_from_the_starting_surface": {"r²SCAN+rVV10": -4.86, "RPBE": -4.26, "rev-vdW-DF2": -4.55}, "methods_on_its_sign": "they agree", "mean_from_6_to_8_in_the_cell": {"r²SCAN+rVV10": -4.69, "RPBE": -4.06, "rev-vdW-DF2": -4.38}}, {"reaction": "F(g) → F(surface)", "mean_from_the_starting_surface": {"r²SCAN+rVV10": -5.72, "RPBE": -5.23, "rev-vdW-DF2": -5.72}, "methods_on_its_sign": "they agree"}, {"reaction": "HF(g) → F(surface) + 1/2 H₂(g)", "mean_from_the_starting_surface": {"r²SCAN+rVV10": -2.04, "RPBE": -1.56, "rev-vdW-DF2": -1.84}, "methods_on_its_sign": "they agree"}], "taking_off_an_atom": {"about": "The energy to take one atom of the surface into the gas, alone or with ligands from within 5 Å. PET-MAD-S ranked up to 12 unlike atoms that have enough within that reach, mostly with only their own and the nearest others, and DFT relaxed what the easiest of those left behind. That had no further search, so each value is an upper bound on its reaction's energy in this cell. A lone atom was taken from a modified site. Bonds and moves are net changes, since a like atom can drop into the hole. Only these products were tried.", "from_this_surface": [{"leaves_as": "Mo(g)", "its_unpaired_electrons_in_r²SCAN+rVV10": 6, "energy_eV": {"r²SCAN+rVV10": 8.51, "RPBE": 7.78, "rev-vdW-DF2": 8.99}, "methods_on_the_sign": "they agree", "bonds_cut": {"Mo–Mo": 5, "Mo–F": 2}, "net_bonds_gained_by_the_rest": {"Mo–F": 1}, "atoms_tried": 1, "largest_move_of_the_rest_Å": 1.48}, {"leaves_as": "MoF₄(g)", "its_unpaired_electrons_in_r²SCAN+rVV10": 2, "energy_eV": {"r²SCAN+rVV10": 9.01, "RPBE": 6.83, "rev-vdW-DF2": 8.43}, "methods_on_the_sign": "they agree", "bonds_cut": {"Mo–Mo": 5, "Mo–F": 6}, "its_ligands": "It had 2 of its 4 ligands, and took 2 from other atoms.", "atoms_tried": 2, "largest_move_of_the_rest_Å": 0.2, "doubts": ["Some of these results are doubtful; see the notes after them."], "notes_on_the_results": {"doubts": ["It's magnetic in r²SCAN+rVV10 (0.9 μB over all atoms) but hardly or not at all in RPBE, so that may be r²SCAN's known excess of magnetism."]}}, {"leaves_as": "MoF₆(g)", "its_unpaired_electrons_in_r²SCAN+rVV10": 0, "energy_eV": {"r²SCAN+rVV10": 11.69, "RPBE": 8.97, "rev-vdW-DF2": 10.42}, "methods_on_the_sign": "they agree", "bonds_cut": {"Mo–Mo": 5, "Mo–F": 10}, "its_ligands": "It had 2 of its 6 ligands, and took 4 from other atoms.", "atoms_tried": 2, "largest_move_of_the_rest_Å": 0.19, "doubts": ["Some of these results are doubtful; see the notes after them."], "with_the_rest_in_its_lowest_known_form": {"about": "Another calculation reached a lower structure of the remaining atoms, by taking MoF₄ off the surface with added F (6 in the cell). Getting there from this one may take several hops, which weren't calculated.", "energy_eV": {"r²SCAN+rVV10": 11.43, "RPBE": 8.67, "rev-vdW-DF2": 10.15}, "doubts": ["Some of these results are doubtful; see the notes after them."], "notes_on_the_results": {"doubts": ["It's magnetic in r²SCAN+rVV10 (1.1 μB over all atoms) but hardly or not at all in RPBE, so that may be r²SCAN's known excess of magnetism."]}}, "notes_on_the_results": {"doubts": ["It's magnetic in r²SCAN+rVV10 (1.5 μB over all atoms) but hardly or not at all in RPBE, so that may be r²SCAN's known excess of magnetism."]}}], "from_the_starting_surface": [{"leaves_as": "Mo(g)", "its_unpaired_electrons_in_r²SCAN+rVV10": 6, "energy_eV": {"r²SCAN+rVV10": 7.0, "RPBE": 6.47, "rev-vdW-DF2": 7.65}, "methods_on_the_sign": "they agree", "bonds_cut": {"Mo–Mo": 5}, "atoms_tried": 3, "largest_move_of_the_rest_Å": 0.06, "doubts": ["Some of these results are doubtful; see the notes after them."], "notes_on_the_results": {"doubts": ["It's magnetic in r²SCAN+rVV10 (1.6 μB over all atoms) but hardly or not at all in RPBE, so that may be r²SCAN's known excess of magnetism.", "In r²SCAN+rVV10 the program warned of: unconfirmed state.", "In RPBE the program warned of: unconfirmed state.", "In rev-vdW-DF2 the program warned of: unconfirmed state."]}}]}, "the_modified_layer": {"about": "All in r²SCAN+rVV10, as means over each group. For the surface's own atoms, two numbers are the values before and after the modification. Bonds are judged by distance. A back bond joins two of the starting surface's atoms, other than H and terminal groups, and counts as broken once it's 25% longer or another atom has gone into it. ICOHP (more negative for a stronger covalent bond, and not a bond energy) and the bond order ICOBI come from our DFT code's own, still provisional projection, and compare only between bonds of the same elements. Bader's charges are left out where their basins are in doubt. Löwdin's depend on the projection, and show only trends.", "added_atoms": [{"atoms": "8 F, bonded to 2 Mo", "height_over_those_Å": 1.55, "Bader_charge_e": -0.68, "Löwdin_charge_e": -0.47, "F–Mo": {"length_Å": 2.063, "ICOHP_eV": -2.95, "ICOBI": 0.32}}], "lowest_and_highest_added_atom_over_the_starting_top_Å": [1.67, 1.67], "mean_distance_to_the_nearest_like_added_atom_Å": {"F": 2.72}, "the_surface's_atoms": [{"atoms": "8 Mo, bonded to 2 F of the added atoms", "rise_Å": 0.12, "Bader_charge_e": [-0.16, 0.51], "change_of_Löwdin_charge_e": 0.49, "back_bonds_an_atom": {"before": 5.0, "kept": 5.0}, "kept_back_bonds": {"to": "Mo", "length_Å": [2.644, 2.695], "ICOHP_eV": [-2.58, -2.21], "ICOBI": [0.743, 0.643]}}], "broken_back_bonds_in_the_cell": 0, "the_cell's_net_and_summed_absolute_moments_μB": {"before": [0.0, 1.5]}}, "levels_eV": {"work_function_before_and_after": {"r²SCAN+rVV10": [4.2, 5.86], "RPBE": [3.93, 5.54], "rev-vdW-DF2": [4.35, 5.91]}, "its_change": {"r²SCAN+rVV10": 1.66, "RPBE": 1.61, "rev-vdW-DF2": 1.55}}, "other_structures": {"others_that_r²SCAN+rVV10_relaxed_to_within_0.01_to_0.2_eV_a_cell": 0, "some_with_other_sites_or_bonds (which needn't be the next lowest)": [{"r²SCAN+rVV10_energy_above_this_one_eV_a_cell": 1.15, "added_atoms": "7 F bonded to 2 Mo; 1 F bonded to 3 Mo. Broken bonds of the surface's own: 0."}]}, "structure": {"about": "Relaxed in r²SCAN+rVV10, in Cartesian Å, and without its 32 deepest atoms.", "cell": [[10.891, 0.0, 0.0], [0.0, 8.893, 0.0], [0.0, 0.0, 28.0]], "added": ["F 7.72 8.89 12.45", "F 2.28 8.89 12.45", "F 5.00 8.89 12.45", "F 2.28 4.45 12.45", "F 5.00 4.45 12.45", "F 10.45 8.89 12.45", "F 7.72 4.45 12.45", "F 10.45 4.45 12.45"], "others": ["Mo 3.63 8.89 10.90", "Mo 3.63 4.45 10.90", "Mo 6.35 8.89 10.90", "Mo 6.35 4.45 10.90", "Mo 9.07 8.89 10.90", "Mo 0.91 8.89 10.90", "Mo 0.91 4.45 10.90", "Mo 9.07 4.45 10.90", "Mo 7.23 2.22 9.70", "Mo 4.51 2.22 9.70", "Mo 9.95 2.22 9.70", "Mo 1.78 2.22 9.70", "Mo 4.50 6.67 9.70", "Mo 9.95 6.67 9.70", "Mo 7.23 6.67 9.70", "Mo 1.78 6.67 9.70", "Mo 5.47 4.45 8.38", "Mo 0.03 4.45 8.38", "Mo 5.47 0.00 8.38", "Mo 8.19 4.45 8.38", "Mo 8.19 0.00 8.38", "Mo 0.03 0.00 8.38", "Mo 2.75 4.45 8.38", "Mo 2.75 0.00 8.38", "Mo 9.09 2.22 7.17", "Mo 6.36 2.22 7.17", "Mo 6.36 6.67 7.17", "Mo 9.09 6.67 7.17", "Mo 0.92 2.22 7.17", "Mo 0.92 6.67 7.17", "Mo 3.64 2.22 7.17", "Mo 3.64 6.67 7.17"]}, "notes_on_the_results": {"doubts": ["Of the starting surface: It's magnetic in r²SCAN+rVV10 (1.5 μB over all atoms) but hardly or not at all in RPBE, so that may be r²SCAN's known excess of magnetism."]}, "run_times": ["r²SCAN+rVV10 relaxation of the starting surface in our DFT code, with other functionals' single points (64 atoms): 2,673 s on 32 vCPUs (AMD EPYC).", "r²SCAN+rVV10 relaxations of a gas in our DFT code, with other functionals' single points, 7 runs (1 to 7 atoms): 29 to 1,851 s each on 8 vCPUs (AMD EPYC).", "relaxations with the treatment undone, on the learned potential PET-MAD-S (1.6): 41 s on 32 vCPUs (AMD EPYC 9755).", "r²SCAN+rVV10 relaxations of the surfaces that products leave behind, in our DFT code, with other functionals' single points, 2 runs (63 to 71 atoms): 2,198 to 7,105 s each on 32 vCPUs (AMD EPYC, Intel Xeon).", "basin hopping on the learned potentials PET-MAD-XS and PET-MAD-S (1.6), 2 runs (72 atoms): 954 to 1,124 s each on 16 vCPUs (AMD EPYC, Intel Xeon).", "r²SCAN+rVV10 relaxations of a coverage's candidates in our DFT code, with other functionals' single points, 3 runs (72 atoms): 6,954 to 20,296 s each on 32 vCPUs (AMD EPYC, Intel Xeon).", "relaxations with a learned potential, and not DFT (72 atoms): 1 s on one shared H100."]}